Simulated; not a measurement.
{"defect": "N in place of Si", "place": "7.2 Å into the Si from interface 1, the (001) interface of Si₀.₇₅Ge₀.₂₅ under Si", "stack": "Si₀.₇₅Ge₀.₂₅ on Si(001)", "series": ["N on the Si site of Si in a stack of Si₀.₇₅Ge₀.₂₅ on Si(001), by its depth at interface 1, the (001) interface of Si₀.₇₅Ge₀.₂₅ under Si"], "model": "The clean cell has 240 atoms and is 12.2 × 12.2 Å in the plane. It repeats 17 Å of Si₀.₇₅Ge₀.₂₅ and 16 Å of Si, with no vacuum. The cell is a coherent (001) superlattice of 17 Å of Si₀.₇₅Ge₀.₂₅ and 16 Å of Si, with Si's r²SCAN lattice constant in the plane (a = 5.444 Å). The Si₀.₇₅Ge₀.₂₅ is compressed by 0.9%. The alloy is quasi-random, with nearly its mean composition in each plane, and its band edges are those of a small cell that was chosen to match larger random ones'. It was built from the ideal lattices, and r²SCAN relaxed its atoms and, with the alloy ordered, its period.", "method": "Plane-wave PAW DFT in our DFT code, with waves that fade out about a cutoff of 510 eV and end at 561, the one k-point (¼, ¼, ¼) and 0.01 eV of Gaussian smearing. The meta-GGA r²SCAN and the screened hybrid HSE06 each relaxed all the atoms, at a fixed lattice. The learned potential PET-MAD, which knows no charge, relaxed 46 starts near this site and proposed 12 forms. Rough neutral single points, and then the relaxed states' orbitals, suggested which charges could be stable with the Fermi level between about -0.3 and 1.1 eV on HSE06's scale below. No charge past ±4 was tried, nor past ±2 in a cell that differs from the clean one only by an O atom or an added H. r²SCAN relaxed the likeliest forms, and some that were built by rule, with the charge +1, 0 or −1. In each charge that it held, it also relaxed any new form among the lowest two that another learned potential found from those forms and 32 or more distortions. That search had two rounds, whose starts and forms are counted together, repeats included. The second had more and other distortions, and handed up to twice as many forms to r²SCAN. HSE06 relaxed the lowest of them and further starts, with the charge +1, 0 or −1. Each charge's lowest state was then solved again, in every functional, with a free spin and a search for lower electronic states. A charge counts only if it stays at the defect. Its periodic images are removed by this study's own solution of Komsa and Pasquarello's model, with a Gaussian charge and a fitted dipole between layers of calculated permittivity, lined up at the far atoms. As a check, HSE06 relaxed each state again in a cell of twice the area, without that search. A layer's band edges are calculated apart, in the same functional on a k-mesh, and lined up by the potential at its inner atoms. They are the bulk material's, and lack a thin layer's confinement, though a monolayer's are those of the lone sheet. A crystal's have r²SCAN's shift from spin–orbit coupling, which nothing else has, and a glass's lie in the tails of its bands. No energy has vibrations or temperature.", "known_errors": "Against 10 measured levels of dangling bonds at Si and SiC under SiO₂, HSE06 was 0.58 eV off on average (28% of the gap). That failed our check, as it did no better between like cases than predicting no change. On Si its +1/0 levels were on average 0.31 eV too low (28%), and its 0/−1 levels 0.13 eV too high (12%). On SiC those of a C adatom over a second-layer C, which may not be the measured centre, were 2.01 eV too high (62%). Against 46 measured levels of main-group defects in bulk crystals, placed in the middle of such stacks' channels, HSE06 gave a value for 43, and was 0.13 eV off on average (7% of the gap). That missed our marks, but beat predicting no change between like cases. Against 24 measured levels of transition metals placed likewise, HSE06 was 0.18 eV off on average (13% of the gap). That passed our check. Against 7 measured valence offsets of heterojunctions, HSE06 was 0.12 eV off on average (23% of their size). That missed our marks, but beat predicting no change between like cases. HSE06's isotropic hyperfine couplings were a median of 22% from 9 measured ones. That missed our marks, but beat predicting no change between like cases. This stack's HSE06 barrier for holes from Si₀.₇₅Ge₀.₂₅ into Si, as a mean over its interfaces, is 0.04 eV (21%) over the median of 4 laboratories' measurements. A 4×4 k-mesh moved r²SCAN's formation energies of seven defects by up to 0.03 eV (about 1%) in a stack on Si that is 12 Å wide, and a Si vacancy's by 0.18 eV (about 5%) in one of 11 Å. The search for forms had one round unless the method says two, and it can miss a lower one, above all in a glass. After one round, a harder search put some charge over 0.1 eV lower in r²SCAN in 18 of 70 random defects, by 0.55 eV on average (19% of those formation energies) and up to 1.3. After two, a third round did so in 8 of 50 others, by 0.47 eV on average (23% of those formation energies) and up to 1.0. A state with fewer than two unpaired electrons had our DFT code's light search for lower electronic states, and its standard one lowered none of 180 such states. In 139 defects, VASP's r²SCAN levels on the same structures differed by 0.02 eV on average (0.8% of the first layer's HSE06 gap).", "conventions": "Edges, levels and orbitals count from each functional's own valence edge of Si₀.₇₅Ge₀.₂₅, where that layer comes nearest to the defect. A formation energy has the Fermi level there, and exchanges atoms with N₂ molecules and Si. A solid element has its r²SCAN structure, a dense k-mesh, and no spin unless it's Cr, Mn, Fe, Co or Ni. Atoms keep their numbers in the clean stack. The near atoms' places count from the defect's centre, with z across the layers. Each is at its periodic image nearest that, so a bond may cross the cell's edge. An IAO charge is an atom's charge in our DFT code's intrinsic atomic orbitals. A distortion includes any shift of whole layers against each other, which so small a cell can exaggerate.", "the_site_in_the_clean_stack_in_HSE06": {"atoms": [{"atom": "Si180", "bonds_angstrom": ["Si 2.356", "Si 2.356", "Si 2.357", "Si 2.358"], "bond_angles_degrees": [109.4, 109.4, 109.4, 109.5, 109.5, 109.6], "iao_charge": 0.0}]}, "band_edges_eV": {"HSE06": {"Si₀.₇₅Ge₀.₂₅": {"valence": 0.0, "conduction": 0.91}, "Si": {"valence": -0.26, "conduction": 0.86}}, "HISS": {"Si₀.₇₅Ge₀.₂₅": {"valence": 0.0, "conduction": 1.17}, "Si": {"valence": -0.28, "conduction": 1.12}}, "TASK": {"Si₀.₇₅Ge₀.₂₅": {"valence": 0.0, "conduction": 0.83}, "Si": {"valence": -0.25, "conduction": 0.75}}, "r²SCAN": {"Si₀.₇₅Ge₀.₂₅": {"valence": 0.0, "conduction": 0.57}, "Si": {"valence": -0.24, "conduction": 0.52}}, "G₀W₀ from HSE06, in the bulk crystal, on HSE06's scale, with no like correction to the defect's levels": {"known_error": "G₀W₀'s edges aren't shown to be better than the hybrids'. It has no vertex terms or vibrations, its gap of Si is 1.41 eV, or 26% over the 1.12 measured at room temperature, and a start from r²SCAN made seven crystals' gaps 6 to 15% narrower.", "Si₀.₇₅Ge₀.₂₅": {"valence": -0.55, "conduction": 0.62}, "Si": {"valence": -0.81, "conduction": 0.6}}}, "lowest held charges as the Fermi level rises through the gap of Si₀.₇₅Ge₀.₂₅": {"HSE06": ["+1", "0", "−1"], "HISS": ["+1", "0", "−1"], "TASK": ["0", "−1"], "r²SCAN": ["0", "−1"]}, "charge_transition_levels": [{"charges": "+1/0", "eV": {"HSE06": 0.19, "HISS": 0.22, "TASK": -0.09, "r²SCAN": -0.08}, "against Si₀.₇₅Ge₀.₂₅": {"in the gap": ["HSE06", "HISS"], "under the valence edge": ["TASK", "r²SCAN"]}, "in_HSE06": {"both_charges_can_be_the_lowest": true, "mass_weighted_distortion_angstrom_root_u": 5.3, "note": "The two charges differ in their bonds, so the distortion and any relaxation energy include that rebonding, which may have a barrier.", "from the edges of Si₀.₇₅Ge₀.₂₅, eV": {"over_valence": 0.19, "under_conduction": 0.72}, "from the edges of Si, eV": {"over_valence": 0.46, "under_conduction": 0.67}, "at the fixed atoms of charge +1": {"vertical_level_eV": 0.48, "relaxation_energy_eV": 0.29}, "at the fixed atoms of charge 0": {"vertical_level_eV": -0.24, "relaxation_energy_eV": 0.44}, "eV in a cell of twice the area": 0.19}}, {"charges": "0/−1", "eV": {"HSE06": 0.63, "HISS": 0.92, "TASK": 0.53, "r²SCAN": 0.41}, "against Si₀.₇₅Ge₀.₂₅": {"in the gap": ["HSE06", "HISS", "TASK", "r²SCAN"]}, "in_HSE06": {"both_charges_can_be_the_lowest": true, "mass_weighted_distortion_angstrom_root_u": 2.1, "from the edges of Si₀.₇₅Ge₀.₂₅, eV": {"over_valence": 0.63, "under_conduction": 0.28}, "from the edges of Si, eV": {"over_valence": 0.89, "under_conduction": 0.23}, "at the fixed atoms of charge 0": {"vertical_level_eV": 0.81, "relaxation_energy_eV": 0.18}, "at the fixed atoms of charge −1": {"vertical_level_eV": 0.35, "relaxation_energy_eV": 0.28}, "eV in a cell of twice the area": 0.63}}], "U = E(q+1) + E(q−1) − 2E(q), in eV, by q": {"0": {"HSE06": 0.44, "HISS": 0.71, "TASK": 0.62, "r²SCAN": 0.49}}, "charge_states": [{"charge": "+1", "formation_energy_eV": {"HSE06": 1.51, "HISS": 1.62, "r²SCAN": 1.51}, "in_HSE06": {"net_spin_moment_mu_B": 0, "atoms": [{"atom": "N241", "bonds_angstrom": {"Si170": 2.01, "Si190": 2.011, "Si185": 2.012, "Si165": 2.012}, "bond_angles_degrees": [109.3, 109.3, 109.4, 109.4, 109.7, 109.7], "iao_charge": -0.79}], "new_bonds_angstrom": {"Si165–N241": 2.01, "Si170–N241": 2.01, "Si185–N241": 2.01, "Si190–N241": 2.01}, "largest_move_of_a_host_atom_angstrom": {"within 5 Å": 0.35, "beyond": 0.09}, "localised_orbitals": [{"eV": 0.47, "spin": "both", "filling": 0.0, "share_on_the_near_atoms": 0.62, "largest_shares": {"N241": 0.08, "Si165": 0.08, "Si185": 0.08, "Si170": 0.08}}], "included_correction_for_periodic_images_eV": 0.06, "near_atoms_angstrom": {"N241": [-0.46, -0.16, 0.34], "Si190": [1.1, 0.37, 1.49], "Si165": [-0.98, 1.4, -0.82], "Si170": [0.07, -1.72, -0.82], "Si185": [-2.02, -0.68, 1.5], "Si152": [1.92, -1.31, -2.3], "Si156": [0.75, 2.21, -2.3], "Si173": [3.09, 1.05, 0.31], "Si196": [0.7, 2.22, 2.97], "Si192": [1.91, -1.36, 2.96], "Si155": [-2.84, 0.99, -2.3], "Si171": [-1.66, 3.38, 0.36], "Si160": [-1.66, -2.52, -2.3], "Si172": [0.75, -3.7, 0.36], "Si150": [1.38, 0.46, -3.73], "Si162": [3.81, -0.75, -1.02], "Si166": [2.58, 2.92, -1.02]}}, "change of HSE06's formation energy in a cell of twice the area, eV": 0.01, "higher_forms_without_the_electronic_search": {"r²SCAN": [{"eV_higher": 1.0, "net_spin_moment_mu_B": 0, "new_bonds_angstrom": {"Si165–N241": 1.82, "Si170–Si190": 2.47, "Si185–N241": 1.81, "Si190–N241": 1.8}, "broken_bonds_angstrom": {"Si190–Si196": 3.55}}, {"eV_higher": 1.03, "net_spin_moment_mu_B": 0, "new_bonds_angstrom": {"Si165–N241": 1.81, "Si170–Si185": 2.46, "Si170–N241": 1.8, "Si190–N241": 1.82}, "broken_bonds_angstrom": {"Si152–Si170": 3.69}}]}}, {"charge": "0", "formation_energy_eV": {"HSE06": 1.71, "HISS": 1.84, "r²SCAN": 1.43}, "in_HSE06": {"net_spin_moment_mu_B": 1, "atoms": [{"atom": "N241", "bonds_angstrom": {"Si190": 1.835, "Si165": 1.837, "Si170": 1.838}, "bond_angles_degrees": [118.1, 118.2, 118.6], "iao_charge": -0.96}, {"atom": "Si185", "bonds_angstrom": {"Si175": 2.32, "Si200": 2.322, "Si195": 2.325}, "bond_angles_degrees": [111.9, 112.8, 112.9], "iao_charge": -0.03, "iao_charge_in_the_clean_stack": 0.0}], "new_bonds_angstrom": {"Si165–N241": 1.84, "Si170–N241": 1.84, "Si190–N241": 1.84}, "largest_move_of_a_host_atom_angstrom": {"within 5 Å": 0.4, "beyond": 0.14}, "hirshfeld_spins": {"Si185": 0.48}, "hyperfine_couplings_MHz": [{"atom": "Si185", "isotope": "Si-29", "isotropic": -246.0, "principal_values": [-374.2, -181.8, -181.8]}, {"atom": "Si204", "isotope": "Si-29", "isotropic": -31.5, "principal_values": [-39.7, -28.0, -26.8]}, {"atom": "N241", "isotope": "N-14", "isotropic": 29.9, "principal_values": [27.3, 27.3, 35.3]}, {"atom": "Si175", "isotope": "Si-29", "isotropic": 8.8, "principal_values": [5.7, 9.4, 11.1]}], "included_correction_for_periodic_images_eV": 0.0, "near_atoms_angstrom": {"N241": [0.0, 0.0, 0.0], "Si190": [1.18, 0.39, 1.35], "Si165": [-0.81, 1.4, -0.88], "Si170": [0.19, -1.6, -0.88], "Si185": [-2.43, -0.82, 1.8], "Si152": [2.01, -1.32, -2.37], "Si173": [3.18, 1.08, 0.3], "Si156": [0.81, 2.28, -2.37], "Si155": [-2.75, 0.99, -2.27], "Si192": [1.86, -1.33, 2.91], "Si196": [0.69, 2.19, 2.91], "Si160": [-1.61, -2.47, -2.26], "Si171": [-1.61, 3.34, 0.34], "Si172": [0.71, -3.64, 0.34], "Si150": [1.43, 0.48, -3.76], "Si162": [3.85, -0.74, -1.04], "Si166": [2.62, 2.95, -1.04], "Si195": [-2.94, 1.05, 3.08], "Si175": [-4.14, -1.42, 0.35], "Si200": [-1.72, -2.63, 3.09]}}, "change of HSE06's formation energy in a cell of twice the area, eV": 0.0, "higher_forms_without_the_electronic_search": {"r²SCAN": [{"eV_higher": 0.25, "net_spin_moment_mu_B": 1, "new_bonds_angstrom": {"Si165–N241": 2.03, "Si170–N241": 2.03, "Si185–N241": 2.03, "Si190–N241": 2.02}}]}}, {"charge": "−1", "formation_energy_eV": {"HSE06": 2.34, "HISS": 2.76, "r²SCAN": 1.85}, "in_HSE06": {"net_spin_moment_mu_B": 0, "atoms": [{"atom": "N241", "bonds_angstrom": {"Si165": 1.816, "Si190": 1.818, "Si170": 1.819}, "bond_angles_degrees": [119.6, 119.6, 120.5], "iao_charge": -0.99}], "new_bonds_angstrom": {"Si165–N241": 1.82, "Si170–N241": 1.82, "Si190–N241": 1.82}, "largest_move_of_a_host_atom_angstrom": {"within 5 Å": 0.42, "beyond": 0.15}, "localised_orbitals": [{"eV": 0.3, "spin": "both", "filling": 1.0, "share_on_the_near_atoms": 0.53, "largest_shares": {"Si185": 0.36, "N241": 0.08}}], "included_correction_for_periodic_images_eV": 0.04, "near_atoms_angstrom": {"N241": [0.16, 0.06, -0.12], "Si170": [0.21, -1.59, -0.89], "Si190": [1.2, 0.4, 1.33], "Si165": [-0.78, 1.41, -0.89], "Si185": [-2.22, -0.76, 1.65], "Si152": [2.02, -1.33, -2.37], "Si173": [3.2, 1.09, 0.31], "Si156": [0.82, 2.29, -2.38], "Si155": [-2.74, 0.99, -2.25], "Si192": [1.84, -1.33, 2.91], "Si196": [0.68, 2.18, 2.91], "Si160": [-1.6, -2.46, -2.24], "Si171": [-1.6, 3.33, 0.35], "Si172": [0.7, -3.63, 0.35], "Si150": [1.44, 0.49, -3.75], "Si162": [3.85, -0.74, -1.03], "Si166": [2.63, 2.95, -1.04]}}, "change of HSE06's formation energy in a cell of twice the area, eV": 0.0, "higher_forms_without_the_electronic_search": {"r²SCAN": [{"eV_higher": 0.34, "net_spin_moment_mu_B": 0, "new_bonds_angstrom": {"Si165–N241": 2.03, "Si170–N241": 2.03, "Si185–N241": 2.03, "Si190–N241": 2.02}}]}}], "agreement_of_the_functionals": {"formation_energies_of_one_sign": "3 of 3"}, "run_times": ["r²SCAN relaxation in our DFT code (240 atoms): 38 s on 16 vCPUs (AMD EPYC).", "search of the defect's forms with the learned potential PET-MAD, 2 runs (240 atoms): 172 to 205 s each on 16 vCPUs (AMD EPYC).", "r²SCAN single point with a search for lower states in our DFT code (240 atoms): 121 s on 16 vCPUs (AMD EPYC).", "r²SCAN rough single points on the proposed forms in our DFT code, 4 runs (240 atoms): 50 to 147 s each on 16 vCPUs (AMD EPYC, AMD EPYC 9755, Intel Xeon).", "r²SCAN relaxation in our DFT code, 21 runs (240 atoms): 9 to 33 s each on one H100.", "relaxations with a learned potential, and not DFT, 6 runs (240 atoms): 3 to 10 s each on one shared H100.", "r²SCAN single point with a search for lower states in our DFT code, 3 runs (240 atoms): 12 to 19 s each on one H100.", "HSE06 relaxation in our DFT code, 2 runs (240 to 480 atoms): 15 to 34 s each on one H200.", "HSE06 single point with a search for lower states in our DFT code (240 atoms): 36 s on one H200.", "HSE06 relaxation in our DFT code, 6 runs (240 to 480 atoms): 14 to 61 s each on one H100.", "HSE06 single point with a search for lower states in our DFT code, 7 runs (240 atoms): 36 to 48 s each on one H100.", "HISS single point with a search for lower states in our DFT code, 3 runs (240 atoms): 51 to 58 s each on one H100.", "HISS single point with a search for lower states in our DFT code (240 atoms): 59 s on one H200.", "TASK single point with a search for lower states in our DFT code, 3 runs (240 atoms): 12 to 18 s each on one H100.", "TASK single point with a search for lower states in our DFT code (240 atoms): 140 s on 16 vCPUs (AMD EPYC)."]}